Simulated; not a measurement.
{"formula": "CsTlSiSeS2", "space_group": "C2/m", "property": "spin–orbit splittings at the band edges", "method": {"name": "r²SCAN with spin–orbit coupling", "program": "dft", "known_error": "In our tests on 11 semiconductors with no atom heavier than tellurium, r²SCAN's split-off energies were typically 5% under the measured ones (in Carrier and Wei, arXiv:cond-mat/0403409), while its gaps are usually too narrow, and its spin splittings have had only one test against measurement (Sakano et al., arXiv:1205.3005)."}, "notes": ["The bands, and so the gap, were made self-consistent with spin–orbit coupling, with no atom moved.", "The crystal has an inversion, which with time reversal keeps every level twofold, so no band's spins are split.", "Coordinates of k are in the reciprocal axes of the conventional cell.", "The remaining notes are on the crystal's structure and ground state.", "The gap in r²SCAN+rVV10 is typically 20 to 30% too narrow, by our tests."], "values": {"r²SCAN_gap_without_the_coupling_eV": 2.7, "r²SCAN_gap_with_the_coupling_eV": 2.63, "valence_top_at": "near k = (0.46, 0.47, −0.07)", "conduction_bottom_at": "near k = (0.04, 0, −0.33)", "valence_spin_splitting_meV": 0, "valence_spin_splitting_coefficient_α_eV_Å": 0, "conduction_spin_splitting_meV": 0, "conduction_spin_splitting_coefficient_α_eV_Å": 0}, "structure": {"cell": {"a": 13.633, "b": 6.898, "c": 9.928, "beta": 128.33}, "sites": [["Cs", "4i", 0.2156, 0, 0.8385], ["Tl", "4i", 0.4057, 0, 0.6165], ["Si", "4i", 0.1152, 0, 0.1815], ["Se", "4i", 0.1166, 0, 0.4075], ["S", "4g", 0, 0.2333, 0], ["S", "4i", 0.2942, 0, 0.2511]], "relaxed_in": "r²SCAN+rVV10", "starting_structure": "a calculated one from the Open Quantum Materials Database"}, "ground_state": {"method": "r²SCAN+rVV10", "program": "dft", "energy_above_hull_meV_per_atom": 0, "magnetic_order": "none"}, "notes_on_the_results": {"notes": ["Without the coupling, neither edge is a threefold level that lies clear of the other bands, so no split-off energy is given."]}, "run_times": {"this_property": ["r²SCAN single point, 2 runs (12 atoms): 14 s (36 k-points) and 28 s (108 k-points) on 4 vCPUs (Intel Xeon).", "r²SCAN single point with band energies, 2 runs (12 atoms, 36 k-points): 6 s (bands at 54 k-points) and 12 s (bands at 63 k-points) on 16 vCPUs.", "r²SCAN+SOC single point with band energies (12 atoms, 36 k-points, with a search for the band edges over many further k-points): 24 s on 16 vCPUs (Intel Xeon).", "Together these used 14 vCPU-minutes."]}}